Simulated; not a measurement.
{"formula": "Ba2CuO2F2", "space_group": "I4/mmm", "property": "lattice thermal conductivity", "of": {"temperature_K": 300}, "method": {"name": "the phonons' Boltzmann equation with three-phonon, four-phonon and isotope scattering but none by spins, and wave-like tunnelling between branches, on forces from r²SCAN", "program": "The DFT code, phono3py 4.13 and FourPhonon 1.3, with our own scripts for the force constants", "known_error": "In our test of r²SCAN near 300 K on 44 crystals that are bonded in three dimensions, it lay typically 13% above single crystals' measured values and 50% above polycrystals', and one in ten was off by a factor of 2. None of those was a metal or a magnet, or held hydrogen."}, "notes": ["The crystal is taken as perfectly ordered, and any mixing of its elements on one kind of site, as in a solid solution, would usually lower the conductivity, and greatly if their masses differ widely.", "The conductivity is a mean over directions, for the perfect lattice as it is at 0 K, whether or not that survives to this temperature.", "The force constants were fitted to the forces in 50 randomly displaced supercells, with Born charges found by perturbation theory with PBEsol+U, on the crystal as relaxed in that, with a U of 7 eV on Cu.", "The strongest bonds set the cubic forces' share, which says little of a loosely held atom.", "The carriers' medians are weighted by the heat that each mode carries, and that of the free path needn't be the product of the other two. These medians follow whichever modes still carry the heat, so more scattering can raise them.", "The carriers' speed along a direction is only its part that way, and the figures that name no direction are of the mean.", "Branches are counted from the lowest at each wavevector.", "The phonons' mesh has 1,350 wavevectors, and a listed mode's share of the heat is that of all its equivalent wavevectors together. The modes nearest Γ also stand for the longer waves that the mesh misses, so their shares, and those of the lowest frequencies, depend on the mesh.", "Tunnelling between branches is in the conductivity, and is left out of the shares of the heat and of the medians.", "The heat capacity and the diffusivity too are the vibrations' alone.", "Wavevectors q are in the reciprocal axes of the conventional cell.", "The remaining notes are on the crystal's structure and ground state.", "r²SCAN can choose the wrong magnetic order, or give one to a crystal that really has none."], "caution": "The crystal's structure or ground state is in some doubt; see the notes after the results.", "values": {"conductivity_W_per_m_K": 3.5, "conductivity_by_axis_W_per_m_K": {"a": 4.4, "b": 4.4, "c": 1.8}, "isotopically_pure_conductivity_W_per_m_K": 3.6, "conductivity_in_100_nm_grains_W_per_m_K": 2.9, "conductivity_by_axis_within_one_100_nm_grain_W_per_m_K": {"a": 3.7, "b": 3.7, "c": 1.4}, "frequency_below_which_heat_is_carried_in_100_nm_grains_cm-1": {"50%": 89, "90%": 299}, "percent_of_heat_by_the_lowest_three_branches_in_100_nm_grains": 52, "lattice_thermal_diffusivity_mm2_per_s": 1.5, "isochoric_heat_capacity_MJ_per_m3_K": 2.33, "heat_carriers": {"median_free_path_nm": 7.9, "median_speed_km_per_s": 2.5, "median_lifetime_ps": 3.8, "percent_of_heat_capacity_that_carries_half_the_heat": 3.4}, "heat_carriers_along_the_best_direction": {"median_speed_km_per_s": 2.0, "median_lifetime_ps": 3.5, "percent_of_heat_capacity_that_carries_half_the_heat": 2.5}, "heat_carriers_along_the_worst_direction": {"median_speed_km_per_s": 1.9, "median_lifetime_ps": 8.2, "percent_of_heat_capacity_that_carries_half_the_heat": 0.31}, "frequency_below_which_heat_is_carried_cm-1": {"50%": 73, "90%": 271}, "percent_of_heat_by_frequency_cm-1": {"0 to 50": 35, "50 to 100": 28, "100 to 150": 6, "150 to 200": 8, "200 to 250": 9, "250 to 300": 5, "300 to 350": 2, "350 to 400": 1, "over 400": 5}, "percent_of_heat_by_branch": {"1": 22, "2": 20, "3": 18, "4": 4, "5": 4, "6": 1, "7 to 21": 32}, "modes_that_carry_the_most_heat": [{"branch": 3, "at": "q = (1/15, 0, 0)", "equivalent_wavevectors": 4, "frequency_cm-1": 29, "speed_km_per_s": 5.0, "lifetime_ps": 34, "percent_of_heat": 4.5}, {"branch": 1, "at": "q = (1/15, 0, 0)", "equivalent_wavevectors": 4, "frequency_cm-1": 12, "speed_km_per_s": 2.2, "lifetime_ps": 110, "percent_of_heat": 2.8}, {"branch": 3, "at": "q = (1/15, 0, 1/3)", "equivalent_wavevectors": 8, "frequency_cm-1": 42, "speed_km_per_s": 4.2, "lifetime_ps": 10, "percent_of_heat": 2.1}, {"branch": 2, "at": "q = (1/15, 0, 1/3)", "equivalent_wavevectors": 8, "frequency_cm-1": 27, "speed_km_per_s": 2.8, "lifetime_ps": 22, "percent_of_heat": 2.0}, {"branch": 1, "at": "q = (1/15, 1/15, 1/3)", "equivalent_wavevectors": 8, "frequency_cm-1": 27, "speed_km_per_s": 2.6, "lifetime_ps": 26, "percent_of_heat": 1.7}, {"branch": 2, "at": "q = (1/15, 1/15, 0)", "equivalent_wavevectors": 4, "frequency_cm-1": 22, "speed_km_per_s": 2.8, "lifetime_ps": 39, "percent_of_heat": 1.4}, {"branch": 1, "at": "q = (1/15, 0, 1/3)", "equivalent_wavevectors": 8, "frequency_cm-1": 23, "speed_km_per_s": 2.5, "lifetime_ps": 19, "percent_of_heat": 1.4}, {"branch": 3, "at": "q = (1/15, 1/15, 1/3)", "equivalent_wavevectors": 8, "frequency_cm-1": 49, "speed_km_per_s": 4.2, "lifetime_ps": 7.6, "percent_of_heat": 1.3}], "heat_capacity_weighted_anharmonic_linewidth_percent_of_frequency": 3.8, "that_linewidth_without_four_phonon_scattering_percent": 2.4, "cubic_forces_at_classical_thermal_displacements_percent_of_harmonic": 19, "four_phonon_percent_of_heat_carrying_phonons_scattering": 11, "tunnelling_percent_of_conductivity": 7}, "structure": {"cell": {"a": 3.916, "c": 14.592}, "sites": [["Ba", "4e", 0, 0, 0.3716], ["Cu", "2a", 0, 0, 0], ["O", "4c", 0, 0.5, 0], ["F", "4e", 0, 0, 0.1842]], "relaxed_in": "r²SCAN", "starting_structure": "a calculated one from the Open Quantum Materials Database"}, "ground_state": {"method": "r²SCAN", "program": "dft", "energy_above_hull_meV_per_atom": 7, "magnetic_order": "antiferromagnetic"}, "notes_on_the_results": {"notes": ["The forces are those of the antiferromagnetic state that was calculated, at 0 K. Its spins then have less symmetry than the crystal, so the fit averages the force constants over their domains, and misses the harmonic forces by 1.4%. Heat that the spins carry is left out, and so is their scattering of phonons. That scattering would lower the lattice's part, above all where the spins are disordered. In our test at 300 K, MnF₂, MnO and MnTe, and NiO and Fe₂O₃ with a U, came out at 0.7 to 1.4 times their measured conductivities, but Cr₂O₃ at 3.4 times.", "The conductivity would be 16% higher without four-phonon scattering, and 1% lower in the relaxation-time approximation.", "Our own correction for the longest sound waves, which phono3py's mesh samples poorly, gives 8% of the conductivity.", "The grains' walls are taken to scatter every phonon. The conductivity in grains includes 0.23 W/(m K) of tunnelling, which was calculated again with the walls' scattering added to the modes' widths. The values by axis within one grain include tunnelling.", "Tunnelling isn't calculated again for the mean values without four-phonon scattering and with one isotope of each element, but is held at 0.23 W/(m K).", "By the fitted force constants, the lowest optical mode at Γ is 84 cm⁻¹, moving the atoms mostly perpendicular to c, with 97% of its kinetic energy on Ba; and the lowest mode of the waves that double the cell, at the zone-boundary point q = (0, 0, 1), is 33 cm⁻¹, moving the atoms mostly perpendicular to c, with 70% of its kinetic energy on Ba and 18% on Cu. Under 40 cm⁻¹ the fit can be off by tens of cm⁻¹, and can hide a weak instability. A mode can be low because its atoms are heavy, so these shares needn't show which atom is held most loosely.", "A separate calculation of its harmonic spectrum, by frozen waves, found no imaginary mode at its own wavevectors.", "The remaining notes are on the crystal's structure and ground state.", "Without a U, the gap in r²SCAN of a compound with moments on an open d shell can be several times too narrow."]}, "run_times": {"this_property": ["Drawing of randomly displaced supercells: 1 s on 4 vCPUs (AMD EPYC).", "r²SCAN single point, 54 runs (spin-polarised): from 13 s (42 atoms, 12 k-points) to 47 s (70 atoms, 12 k-points) on 16 vCPUs (AMD EPYC), summing to 25 min.", "PBEsol+U single point, 6 runs (14 atoms, spin-polarised): from 8 s (24 k-points, light settings) to 23 s (192 k-points) on 4 vCPUs (AMD EPYC), summing to 80 s.", "PBEsol+U search for the lowest filling of the orbitals, 2 runs (14 atoms, 15 k-points, spin-polarised, light settings): 5 to 8 s each on 4 vCPUs (AMD EPYC).", "PBEsol+U relaxation (14 atoms, 120 k-points, spin-polarised, 6 steps): 13 s on 16 vCPUs (AMD EPYC).", "PBEsol+U single point with band energies, 2 runs (14 atoms, 200 k-points, spin-polarised): 14 s (bands at 51 k-points) and 18 s (bands at 129 k-points) on 16 vCPUs (AMD EPYC).", "PBEsol+U DFPT permittivity and Born charges with their ground state (14 atoms, 72 k-points, 7×7×7 k-mesh for the density and further k-points of its own for the field's response, spin-polarised): 66 s on 16 vCPUs (AMD EPYC).", "phono3py and FourPhonon, phonon Boltzmann transport with three-phonon scattering and randomly sampled four-phonon processes, after a fit of force constants to given forces (7 atoms, 1,350 three-phonon q-points): 2.5 min on 16 vCPUs (AMD EPYC).", "Together these used 8.0 vCPU-hours."]}}